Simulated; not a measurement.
{"material": "perovskite SrTiO₃ with 4 Ca for Sr in 8 formula units, with its cations in a quasi-random order, as a (001) film clamped to the lattice of SrRuO₃", "wanted": "its permittivity, soft modes and gap, as a capacitor's dielectric", "series": ["perovskite SrTiO₃ with 4 M for Sr in 8 formula units, with its cations in a quasi-random order, as a (001) film clamped to the lattice of SrRuO₃: M changes", "perovskite SrTiO₃ with 4 Ca for Sr in 8 formula units, with its cations in a quasi-random order, as a (hkl) film clamped to the lattice of SrRuO₃: the film's plane changes", "perovskite SrTiO₃ with 4 Ca for Sr in 8 formula units, with its cations in a quasi-random order, as a (001) film clamped to the lattice of an electrode: the electrode changes"], "method": "Plane-wave PAW DFT in VASP 6.6.1 (a patched build, r10), at 0 K and without spin, in a neutral periodic cell, Sr₄Ca₄Ti₈O₂₄. It has a cutoff of 600 eV, mostly the GW potentials, a correction for Pulay stress, and 8 k-points, moved a quarter of a step off Γ. Its cations' order is the one in that cell whose pair correlations are nearest to a random alloy's. The learned potential PET-MAD searched for distortions from 33 shaken starts, and PBEsol relaxed its lowest minimum. As the cell repeats, its added Ca atoms form an endless network of sites under 4 Å apart. Each functional relaxed the atoms and the lattice itself, and went on downhill wherever a vibration at Γ was unstable, alone or with a strain, whose stiffness was taken from the learned potential. So only distortions with this cell's period were tried. The film is a bulk cell with no surfaces, which can stretch and shear out of its plane. Its strain is counted from the stress-free cell's lattice in the same functional, made cubic at its own volume, and is positive in tension. The electrode gives only its lattice, which is relaxed in that functional without spin. The misfit is between the two crystals' lattices, each averaged to its ideal phase's symmetry. Force constants are by central differences: along all 117 directions in PBEsol, and along the soft and polar ones (17 in r²SCAN+rVV10 and 17 in the LDA) in the others, with PBEsol's between the rest. Optical permittivities and Born charges are by perturbation theory, which VASP doesn't have for meta-GGAs. So each permittivity that is labelled r²SCAN+rVV10 has that functional's structure and forces, but PBEsol's optical part and Born charges on that structure. For fields of 1 MV/cm, the atoms are relaxed at fixed strain under the field's forces on their zero-field Born charges, with the symmetry that the field leaves. Gaps are on a finer mesh through Γ. A hybrid's is for the r²SCAN+rVV10 structure, as PBEsol's gap there plus the hybrid's change from it on a coarse mesh. The dielectric-dependent hybrid is PBE0 with its share of exact exchange set to 1 over PBEsol's mean optical permittivity there.", "definitions": "Permittivities are relative and at fixed strain, for one domain with classical ions at 0 K, and have no part from moving walls, hopping defects or carriers. a, b and c are the conventional axes of the ideal perovskite structure, as this cell deforms them. Where it shears them, values along a, b and c are along the three perpendicular directions that lie nearest to them. A mean is a third of the trace. A numerical range is for every force constant being 0.1 eV/Å² stiffer or softer, and a permittivity is given as over a value where a direction that carries a dipole is too flat to resolve. The permittivity between two fields is the change in electric displacement over the change in field, each applied to the relaxed cell. An axis's soft mode is the lowest transverse vibration that gives at least a tenth of the ions' permittivity along it, or else the one that gives most. Where several give about a tenth, a slight change in the forces can change which that is. Even with no strain, a film's plane can split equal vibrations, and so their share. A negative frequency is an imaginary one. A polar distortion is one that allows a polarisation which the ions on their ideal sites wouldn't, and may be only a dopant's off-centring. Shifts are from the nearest ideal sites, less the anions' mean shift. Their polarisation has no part from the electrons, and includes that of the atoms that move around a dopant or vacancy, which isn't ferroelectricity. Space groups hold within 0.012 Å, and coordinations are Hoppe's effective ones. A cell's framework is the bonds of the cations on Ti's sites, up to 1.3 times each one's mean length. The cell counts as its phase while it keeps most of the ideal framework's bonds, gains few others, and keeps roughly its shape, so it may be tilted, distorted, or rebuilt around a dopant.", "known_errors": ["Against measurements, where the first method is judged by marks that were set beforehand. In these checks alone, a cell with any polar distortion counts as having a 1/ε of 0, since none of the measured crystals is ferroelectric.", "1/ε of titanates and KTaO₃ at room temperature, in r²SCAN+rVV10, PBEsol and the LDA: 5 values are off by a mean 46%, 61% and 32%, or with signs −43%, −61% and −12% (mark 20%). That misses. Scored again afterwards, with each polar cell's own permittivity: 5 values are off by a mean 36%, 42% and 32%, or with signs −33%, −41% and −12%.", "1/ε of rutile, titanates and BaZrO₃ under 50 K, in r²SCAN+rVV10, PBEsol and the LDA: 6 values are off by a mean 32%, 49% and 31%, or with signs −27%, −49% and −2.7% (mark 20%). That misses.", "1/ε between undoped oxides or their axes, in r²SCAN+rVV10, PBEsol and the LDA: 20 changes are off by 23%, 24% and 26% of their mean size (mark 50%); the sign is right in 20, 20 and 20 of 20 (mark 80%). That passes. Scored again afterwards, with each polar cell's own permittivity: 20 changes are off by 24%, 26% and 26% of their mean size; the sign is right in 20, 19 and 20 of 20.", "1/ε with doping or alloying, in rutile, perovskites and MgO, where Al in rutile has only a sign, in r²SCAN+rVV10, PBEsol and the LDA: 7 changes are off by 132%, 122% and 136% of their mean size (mark 50%); the sign is right in 8, 5 and 7 of 10 (mark 80%). That misses. Scored again afterwards, with each polar cell's own permittivity: 7 changes are off by 62%, 72% and 63% of their mean size; the sign is right in 8, 6 and 7 of 10.", "Whether a crystal, alloy or strained film is ferroelectric when cold, in r²SCAN+rVV10, PBEsol and the LDA: it's right in 17, 15 and 17 of 19 (mark 80%). That passes.", "Anatase's soft mode under strain, with no measurement on strained rutile, in r²SCAN+rVV10, PBEsol and the LDA: 3 changes are off by 113%, 121% and 62% of their mean size (mark 50%); the sign is right in 3, 3 and 3 of 3 (mark 100%). That misses.", "SrTiO₃'s permittivity between ±1 MV/cm at room temperature, from a fit that is probably extrapolated, and which of two directions in rutile a field lowers more, in r²SCAN+rVV10, PBEsol and the LDA: 1 value is off by 39%, 54% and 17%, or with signs 39%, 54% and 17% (mark 30%); the sign is right in 1, 1 and 1 of 1 (mark 100%). That misses.", "Undoped oxides' soft modes at room temperature, in r²SCAN+rVV10, PBEsol and the LDA: 11 values are off by a mean 17%, 27% and 15%, or with signs −14%, −27% and −9% (mark 15%). That misses.", "Lattice constants from rutile to RuO₂, IrO₂ and SnO₂, in r²SCAN+rVV10, PBEsol and the LDA: 6 changes are off by 10%, 17% and 16% of their mean size (mark 20%); the sign is right in 6, 6 and 6 of 6 (mark 100%). That passes.", "Undoped oxides' lattice constants at room temperature, in r²SCAN+rVV10, PBEsol and the LDA: 12 values are off by a mean 0.2%, 0.3% and 1.2%, or with signs −0.2%, −0.3% and −1.2% (mark 0.5%). That passes.", "Undoped oxides' optical permittivity, which for the first method is PBEsol's on its structure, in r²SCAN+rVV10, PBEsol and the LDA: 7 values are off by a mean 15%, 16% and 15%, or with signs 15%, 16% and 15% (mark 10%). That misses.", "Undoped oxides' gaps, mostly optical ones, in HSE06, the dielectric-dependent hybrid, r²SCAN+rVV10, PBEsol and the LDA: 18 values are off by a mean 8%, 6%, 29%, 42% and 40%, or with signs −2.6%, 3.0%, −29%, −42% and −40% (mark 10%); 11 changes are off by 38%, 20%, 38%, 48% and 43% of their mean size (mark 50%); the sign is right in 10, 11, 10, 9 and 10 of 11 (mark 80%). That passes.", "Undoped SrTiO₃ is slightly ferroelectric here in r²SCAN+rVV10 and PBEsol, but not in the LDA, so a change that undoes this can raise its permittivity. The real crystal isn't polar even when cold, because of its ions' quantum motion, which is left out here.", "A ferroelectric cell's permittivity is that of one frozen domain. So a dopant or strain that makes it more polar can lower it here, and yet raise it at room temperature, by bringing the Curie point nearer. No such permittivity has a check against measurements.", "A finer k-mesh moved a soft mode's force constant by up to 0.1 eV/Å² in rutile, anatase and SrTiO₃, which is about 3% of a permittivity of 100, and 30% of one of 1,000. Equivalent axes can differ by as much. Four cases were repeated whole on finer meshes, which moved their gaps by under 1%.", "In the first 63 repeats in Quantum ESPRESSO, with other potentials, PBEsol's 1/ε differed by a median 3%. Soft crystals differed more: KTaO₃'s permittivity was about 330 here and 2,500 there, and BaO's 109 and 75.", "A doped cell is one arrangement, and not an average over them. So the arrangement, and the cell's shape, can decide the sign of a change, and of a trend with the share.", "The learned potential slightly favours polar forms. Of the first 135 cells that were searched again from another seed, two ended lower, by 1 and 4 meV per formula unit. "], "doubts": ["Some of these results are doubtful; see the notes after them."], "static_permittivity_along_a_b_c": {"r²SCAN+rVV10": [39.1, 175], "PBEsol": [39.8, 112], "LDA": [40.0, 161]}, "principal_static_permittivities": {"r²SCAN+rVV10": [34.6, 179], "PBEsol": [35.3, 117], "LDA": [37.2, 164]}, "optical_permittivity_along_a_b_c": {"PBEsol on the r²SCAN+rVV10 structure": [5.51, 5.88, 6.04], "PBEsol": [5.5, 5.8, 6.01], "LDA": [5.62, 5.96, 6.1]}, "normal to the film": {"static_permittivity's_numerical_range": {"r²SCAN+rVV10": [89.1, 97.0], "PBEsol": [92.9, 101], "LDA": [78.2, 84.1]}, "permittivity_between_fields_of_±1_MV_per_cm": {"r²SCAN+rVV10": 92.7, "PBEsol": 95.6, "LDA": 81.1}, "polarisation_gained_in_each_field_uC_per_cm2": {"r²SCAN+rVV10": [8.12, 8.12], "PBEsol": [8.38, 8.38], "LDA": [7.09, 7.09]}, "energy_stored_in_each_field_J_per_cm3": {"r²SCAN+rVV10": [4.04, 4.04], "PBEsol": [4.16, 4.16], "LDA": [3.54, 3.54]}}, "soft_mode_along_a_b_c_per_cm": {"r²SCAN+rVV10": [184, 60, 101], "PBEsol": [179, 66, 100], "LDA": [129, 61, 103]}, "its_share_of_the_ions'_permittivity": {"r²SCAN+rVV10": [0.13, 0.68, 0.22], "PBEsol": [0.13, 0.53, 0.32], "LDA": [0.12, 0.59, 0.23]}, "the_cell's_lowest_and_highest_optical_vibration_per_cm": {"PBEsol": [36, 810]}, "gap_eV": {"r²SCAN+rVV10": 2.53, "PBEsol": 2.19, "LDA": 2.11, "HSE06": 3.68, "dielectric-dependent hybrid": 3.7}, "dielectric-dependent_hybrid's_share_of_exact_exchange": 0.172, "space_group": {"r²SCAN+rVV10": "Pm, with a polar distortion", "PBEsol": "Pm, with a polar distortion", "LDA": "Pm, with a polar distortion"}, "a_b_c_A": {"r²SCAN+rVV10": [3.91, 3.91, 3.817], "PBEsol": [3.9, 3.9, 3.816], "LDA": [3.864, 3.864, 3.778]}, "angles_deg": {"r²SCAN+rVV10": [90.0, 90.0, 90.0], "PBEsol": [90.0, 90.0, 90.0], "LDA": [90.0, 90.0, 90.0]}, "volume_per_formula_unit_A3": {"r²SCAN+rVV10": 58.35, "PBEsol": 58.04, "LDA": 56.41}, "mean_polar_shift_of_Ti_along_a_b_c_A": {"r²SCAN+rVV10": [-0.155, 0.067, 0.0], "PBEsol": [-0.156, 0.082, 0.0], "LDA": [-0.146, 0.061, 0.0]}, "mean_angle_at_the_anions_that_join_octahedra_deg": {"r²SCAN+rVV10": 161.0, "PBEsol": 160.2, "LDA": 159.8}, "as_a_film": {"normal_along_a_b_c": [0.0, 0.0, 1.0], "electrode's_a_A": {"r²SCAN+rVV10": [3.91], "PBEsol": [3.9], "LDA": [3.864]}, "strain_of_a_that_sets_the_plane_percent": {"r²SCAN+rVV10": [1.09], "PBEsol": [0.96], "LDA": [1.09]}, "mean_stress_in_the_plane_GPa": {"r²SCAN+rVV10": 1.9, "PBEsol": 1.4, "LDA": 2.2}, "energy_over_the_stress-free_cell_meV_per_formula_unit": {"r²SCAN+rVV10": 9.5, "PBEsol": 7.2, "LDA": 9.4}}, "what_explains_them_in_r²SCAN+rVV10": {"by_element": {"Sr": {"mean_bond_A": 2.686, "shortest_bond_A": 2.472, "coordination": 10.3, "largest_shift_A": 0.13, "mean_PBEsol_born_charge_along_a_b_c_e": [2.66, 2.57, 2.47]}, "Ca": {"mean_bond_A": 2.511, "shortest_bond_A": 2.373, "coordination": 8.1, "largest_shift_A": 0.51, "mean_PBEsol_born_charge_along_a_b_c_e": [2.47, 2.56, 2.57]}, "Ti": {"mean_bond_A": 1.937, "shortest_bond_A": 1.817, "coordination": 5.5, "largest_shift_A": 0.21, "mean_PBEsol_born_charge_along_a_b_c_e": [5.78, 6.42, 6.83]}, "O": {"largest_shift_A": 0.41, "mean_PBEsol_born_charge_along_a_b_c_e": [-2.78, -2.99, -3.12]}}, "framework's_bonds": {"ideal": 48, "lost": 0, "new": 0}, "valence_edge": {"over_the_mean_potential_at_the_oxygen_cores_eV": 122.21, "elements'_shares": {"O": 0.98}}, "conduction_edge": {"over_the_mean_potential_at_the_oxygen_cores_eV": 124.74, "elements'_shares": {"Ti": 0.92}}}, "changes": {"from": "perovskite SrTiO₃ with 4 Ca for Sr in 8 formula units, with its cations in a quasi-random order, as a (001) film at 0% biaxial strain", "1000 over the static permittivity normal to the film": {"r²SCAN+rVV10": 4.9, "PBEsol": 4.5, "LDA": 4.7, "methods_agree_on_the_sign": "yes"}, "1000 over the mean static permittivity": {"r²SCAN+rVV10": 7.1, "PBEsol": 5.2, "LDA": 5.3, "methods_agree_on_the_sign": "yes"}, "the permittivity between fields of ±1 MV/cm normal to the film": {"r²SCAN+rVV10": -51.3, "PBEsol": -50.4, "LDA": -38.9, "methods_agree_on_the_sign": "yes"}, "the gap, in eV": {"r²SCAN+rVV10": 0.08, "PBEsol": 0.08, "LDA": 0.03, "HSE06": 0.09, "dielectric-dependent hybrid": 0.13, "methods_agree_on_the_sign": "yes"}}, "r²SCAN+rVV10_structure": {"cell_A": [[7.819, 0.0, 0.0], [0.0, 7.819, 0.0], [0.0, 0.0, 7.635]], "fractional_positions": {"Sr": "0.9998 0.0099 0.0000; 0.9984 0.0008 0.5000; 0.9949 0.4999 0.5000; 0.4980 0.0014 0.0000", "Ca": "0.9438 0.4995 0.0000; 0.4486 0.0012 0.5000; 0.4943 0.5014 0.0000; 0.4952 0.5223 0.5000", "Ti": "0.2445 0.2626 0.2468; 0.2445 0.2626 0.7532; 0.2403 0.7486 0.2443; 0.2403 0.7486 0.7557; 0.7337 0.2519 0.2570; 0.7337 0.2519 0.7430; 0.7379 0.7579 0.2547; 0.7379 0.7579 0.7453", "O": "0.2987 0.2565 0.0000; 0.0106 0.2822 0.2152; 0.2328 0.9950 0.2417; 0.2264 0.2391 0.5000; 0.0106 0.2822 0.7848; 0.2328 0.9950 0.7583; 0.3025 0.7373 0.0000; 0.0089 0.7151 0.2130; 0.2974 0.4978 0.2627; 0.2261 0.7507 0.5000; 0.0089 0.7151 0.7870; 0.2974 0.4978 0.7373; 0.7223 0.2644 0.0000; 0.5063 0.2142 0.2866; 0.7808 0.9968 0.2361; 0.7939 0.2418 0.5000; 0.5063 0.2142 0.7134; 0.7808 0.9968 0.7639; 0.7177 0.7282 0.0000; 0.5078 0.7784 0.2923; 0.7218 0.4967 0.2644; 0.7943 0.7510 0.5000; 0.5078 0.7784 0.7077; 0.7218 0.4967 0.7356"}}, "notes_on_the_results": {"doubts": ["The dopants have one of several orientations to the film, the same at every strain. In the stress-free cell, PBEsol's permittivity is 127 normal to this plane, and 36.5 to 355 over the planes that are equivalent without dopants or distortions.", "In r²SCAN+rVV10, PBEsol and the LDA the cell is polar, so its permittivity may be a frozen ferroelectric's, and far from that at room temperature."]}, "run_times": ["a search with the learned potential PET-MAD, 3 runs (20 to 40 atoms): 105 to 194 s each on 16 vCPUs (AMD EPYC, Intel Xeon).", "PBEsol relaxation in VASP, 6 runs (40 atoms): 218 to 448 s each on 32 vCPUs (AMD EPYC, Intel Xeon).", "PBEsol forces on displaced atoms in VASP, 13 runs (40 atoms): 858 to 2,850 s each on 32 vCPUs (AMD EPYC, Intel Xeon).", "PBEsol relaxation in VASP (20 atoms): 1,332 s on 16 vCPUs (AMD EPYC).", "r²SCAN+rVV10 relaxation in VASP, 2 runs (40 atoms): 1,274 to 1,888 s each on 32 vCPUs (AMD EPYC).", "PBEsol permittivity and Born charges by perturbation theory in VASP, 3 runs (40 atoms): 1,505 to 2,744 s each on 32 vCPUs (AMD EPYC).", "r²SCAN+rVV10 forces on displaced atoms in VASP, 10 runs (40 atoms): 685 to 1,506 s each on 32 vCPUs (AMD EPYC).", "r²SCAN+rVV10 relaxation in VASP (20 atoms): 2,132 s on 16 vCPUs (Intel Xeon).", "r²SCAN+rVV10 relaxation under constant forces in VASP, 2 runs (40 atoms): 832 to 1,738 s each on 32 vCPUs (AMD EPYC, Intel Xeon).", "r²SCAN+rVV10 levels on a fine mesh in VASP (40 atoms): 788 s on 32 vCPUs (AMD EPYC).", "PBEsol relaxation under constant forces in VASP (40 atoms): 502 s on 32 vCPUs (AMD EPYC).", "PBEsol levels on a fine mesh in VASP, 3 runs (40 atoms): 520 to 789 s each on 32 vCPUs (AMD EPYC).", "LDA relaxation in VASP, 2 runs (40 atoms): 526 to 902 s each on 32 vCPUs (AMD EPYC).", "LDA forces on displaced atoms in VASP, 5 runs (40 atoms): 241 to 1,967 s each on 32 vCPUs (AMD EPYC, Intel Xeon).", "LDA relaxation in VASP (20 atoms): 1,963 s on 16 vCPUs (AMD EPYC).", "LDA permittivity and Born charges by perturbation theory in VASP (40 atoms): 2,136 s on 32 vCPUs (Intel Xeon).", "LDA relaxation under constant forces in VASP (40 atoms): 285 s on 32 vCPUs (Intel Xeon).", "LDA levels on a fine mesh in VASP (40 atoms): 662 s on 32 vCPUs (AMD EPYC).", "HSE06 single point in VASP, 2 runs (40 atoms): 969 to 1,207 s each on 32 vCPUs (AMD EPYC, Intel Xeon).", "dielectric-dependent hybrid single point in VASP (40 atoms): 1,275 s on 32 vCPUs (AMD EPYC)."]}